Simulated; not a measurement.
{"formula": "Ga2(HPO3)3", "space_group": "P6_3/m", "property": "electric field gradients and quadrupole couplings", "method": {"name": "r²SCAN", "program": "dft", "known_error": "In our tests on 74 crystals, 83 quadrupole couplings of various elements lay typically 10% from the measured ones, and within 25% four times in five, though small ones can be far off."}, "notes": ["The gradients are for atoms at rest. Vzz is the tensor's principal value of largest size. A coupling is the size of eQVzz/h, for the isotope's tabulated quadrupole moment Q (Stone, IAEA, INDC(NDS)-0833, 2021). A site's number counts its element's sites in the structure's order.", "Our tests had no ²H. Where water or a CH₃, NH₃ or NH₄ group turns, a measured coupling is an average, and can be far smaller.", "The remaining notes are on the crystal's structure and ground state.", "The gap in r²SCAN is typically 20 to 30% too narrow, by our tests."], "values": {"sites": {"Ga": {"Vzz_1e21_V_per_m2": 1.04, "asymmetry": 0.0, "Vzz_axis": "along c", "isotope": "69Ga", "quadrupole_coupling_size_MHz": 4.31, "highest_NQR_line_MHz": 2.16}, "H": {"Vzz_1e21_V_per_m2": 1.79, "asymmetry": 0.01, "isotope": "2H", "quadrupole_coupling_size_MHz": 0.124, "highest_NQR_line_MHz": 0.093}, "P": {"Vzz_1e21_V_per_m2": -2.99, "asymmetry": 0.43}, "O1": {"Vzz_1e21_V_per_m2": 9.22, "asymmetry": 0.7, "isotope": "17O", "quadrupole_coupling_size_MHz": 5.71, "highest_NQR_line_MHz": 1.59}, "O2": {"Vzz_1e21_V_per_m2": 10.5, "asymmetry": 0.32, "isotope": "17O", "quadrupole_coupling_size_MHz": 6.51, "highest_NQR_line_MHz": 1.92}}}, "structure": {"cell": {"a": 7.942, "c": 7.253}, "sites": [["Ga", "4f", "1/3", "2/3", 0.0504], ["H", "6h", 0.0262, 0.1829, 0.25], ["P", "6h", 0.3568, 0.0475, 0.25], ["O", "6h", 0.1297, 0.5188, 0.25], ["O", "12i", 0.1642, 0.7317, 0.5739]], "relaxed_in": "r²SCAN", "starting_structure": "a measured one from the Crystallography Open Database"}, "ground_state": {"method": "r²SCAN", "program": "dft", "energy_above_hull_meV_per_atom": 0, "magnetic_order": "none"}, "notes_on_the_results": {"notes": ["By Löwdin's projections, Ga's p orbital along the axis of Vzz holds 0.41 electrons, and the two across it 0.41 each on average. These counts move charge from anions to cations, so they compare only between sites with like neighbours, and to about 0.03 electron. In our tests an imbalance of under 0.2 electron followed the gradient poorly."]}, "run_times": {"this_property": ["r²SCAN single point with electric field gradients (34 atoms, 5×5×5 k-mesh): 7 s on 16 vCPUs (AMD EPYC).", "r²SCAN single point (34 atoms, 5×5×5 k-mesh): 9 s on 16 vCPUs (AMD EPYC).", "Together these used 4.3 vCPU-minutes."]}}